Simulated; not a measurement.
{"formula": "Cs4PbBr6", "space_group": "R-3c", "property": "the optical frequencies, with the atoms that move in each", "method": {"name": "lattice dynamics at Γ, starting from the crystal as relaxed in PBE+D3", "program": "our DFT code", "run_in": "PBE+D3", "as_run": ["Our DFT code calculated the vibrations at Γ by perturbation theory in PBE+D3, for the relaxed crystal."], "in_general": "The harmonic frequencies at the zone centre of the primitive cell are calculated in the ground state's own method and magnetic order, for a metal or an insulator. They leave out the longitudinal shift, anharmonicity and the rest of the zone, so they can't show that a crystal is stable. Against 15 or more crystals' measurements, r²SCAN's and HSE06's highest frequency was typically 2 or 3% off, more if soft. Our DFT code gives the force constants, or VASP the forces on displaced atoms, from which our own scripts take them. The scripts impose the crystal's symmetry and the acoustic sum rule, and find the modes."}, "notes": ["Our DFT code calculated the vibrations at Γ by perturbation theory in PBE+D3, for the relaxed crystal."], "caution": "Some of these results are doubtful; see the notes after them.", "structure": {"cell": {"a": 13.729, "c": 17.326}, "sites": [["Cs", "6a", 0, 0, 0.25], ["Cs", "18e", 0.3765, 0, 0.25], ["Pb", "6b", 0, 0, 0], ["Br", "36f", 0.0301, 0.1942, 0.3979]], "relaxed_in": "PBE+D3", "starting_structure": "a measured one from the Crystallography Open Database"}, "values": {"lowest_optical_vibration_at_Γ_in_cm⁻¹": 19, "highest_vibration_at_Γ_without_the_longitudinal_shift_in_cm⁻¹": 121}, "notes_on_the_results": {"notes": ["Optical vibrations at Γ in cm⁻¹, each with the element that has the largest share of its kinetic energy: 19 (×2, 66% Cs), 33 (×2, 44% Br), 35 (81% Cs), 36 (40% Pb), 37 (×2, 62% Cs), 37 (51% Cs), 39 (×2, 83% Cs), 40 (79% Cs), 42 (58% Br), 42 (×2, 93% Cs), 44 (52% Br), 46 (×2, 57% Cs), 46 (×2, 72% Cs), 50 (66% Br), 51 (62% Cs), 52 (60% Br), 54 (×2, 50% Cs), 56 (82% Br), 56 (×2, 79% Cs), 59 (×2, 79% Br), 61 (60% Cs), 62 (×2, 87% Br), 62 (67% Br), 66 (×2, 59% Br), 67 (×2, 65% Br), 70 (85% Cs), 71 (×2, 86% Br), 73 (×2, 95% Br), 79 (×2, 70% Br), 80 (×2, 75% Br), 83 (57% Br), 83 (99% Br), 84 (97% Br), 89 (×2, 49% Pb), 91 (54% Cs), 96 (38% Cs), 98 (52% Br), 100 (×2, 99% Br), 104 (×2, 57% Br), 105 (×2, 97% Br), 119 (99% Br), 121 (100% Br). In a polar crystal these are the transverse frequencies.", "The lowest frequency is too near zero to tell whether the crystal would distort, since for such a vibration a real one under 20 cm⁻¹ can't be told from an imaginary one.", "Each element's frequency in cm⁻¹, if one of its atoms moved in every primitive cell, all in step, with the other atoms held, as a root mean square over sites and directions: Cs 53, Pb 71 and Br 75. The root mean square of all the frequencies at Γ, with the three acoustic ones as zero, is 67 cm⁻¹."], "on_the_method": {"caveats": ["The lowest frequency is too near zero to tell whether the crystal would distort, since for such a vibration a real one under 20 cm⁻¹ can't be told from an imaginary one."]}}, "run_times": {"this_calculation": ["Our DFT code, PBE+D3 DFPT Γ-point phonons with their ground state (22 atoms, 3×3×3 k-mesh): 3.1 min on 16 vCPUs (Intel Xeon)."]}}